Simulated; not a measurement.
{"formula": "Y2MnCoSi2C", "space_group": "Cm", "property": "surface energy and work function", "of": {"face": "(2 0 -1)", "terminations": ["C, with Y at 0.89 Å and Mn at 1.62 Å beneath it as cut", "Y, with Co at 0.76 Å beneath it as cut"]}, "method": {"name": "r²SCAN on a slab", "program": "dft", "known_error": "In our r²SCAN tests on four faces of Fe and Ni, work functions were 0.25 to 1.0 eV too low, and Fe's mean surface energy matched measurement; other magnets' are untested."}, "notes": ["The slab was started in the crystal's magnetic order, and no other was tried at the face.", "The surface stress is rough: in our test on one face of a metal, it went from 0.8 to 1.9 N/m with the mesh and the thickness.", "The moments are sizes, for each element's outermost atoms, however deep those lie. Each is within a sphere whose radius is about 0.4 of its atom's shortest bond, so a change in that bond at the face changes the value by that alone.", "The slab's two sides differ, so its energy and stress are their means, and any pair of numbers is in the order of the terminations.", "The slab is bare and stoichiometric. A learned potential (PET-OMat) chose its cut and starting positions, from which r²SCAN relaxed it, with its middle held. A reconstruction may have been missed, and no other thickness was tried.", "The remaining notes are on the crystal's structure and ground state.", "r²SCAN puts the magnetic metals Cr, Fe and Co too low in energy beside many of their compounds, so one that has been made can seem unstable, most of all where that element is among its competing phases.", "r²SCAN can give a metal moments that are too large, or that the real one lacks, and can choose the wrong order."], "structure": {"cell": {"a": 10.651, "b": 3.894, "c": 6.822, "beta": 129.11}, "sites": [["Y", "2a", 0, 0, 0], ["Y", "2a", 0.1281, 0, 0.5897], ["Mn", "2a", 0.3651, 0, 0.2028], ["Co", "2a", 0.7659, 0, 0.3865], ["Si", "2a", 0.4076, 0, 0.5892], ["Si", "2a", 0.7091, 0, -0.0087], ["C", "2a", 0.5658, 0, 0.2949]], "relaxed_in": "r²SCAN", "starting_structure": "a calculated one from the Open Quantum Materials Database", "slab": {"atoms": 14, "thickness_A": 10.5, "surface_cell": {"a": 3.89, "b": 5.73, "gamma": 109.9}}}, "values": {"mean_surface_energy_J_per_m2": 1.99, "work_function_eV": [3.69, 2.51], "mean_tensile_surface_stress_averaged_over_directions_N_per_m": 0.6, "outer_atoms_move_out_from_slab_middle_A": [{"C": -0.3}, {"Y": -0.17}], "moment_within_spheres_of_topmost_atoms_μB": [{"Mn": 1.1, "Co": 0.57}, {"Mn": 2.11, "Co": 1.05}], "their_moment_within_spheres_in_the_crystal_μB": [{"Mn": 1.94, "Co": 0.58}, {"Mn": 1.94, "Co": 0.58}]}, "ground_state": {"method": "r²SCAN", "program": "dft", "energy_above_hull_meV_per_atom": 5, "magnetic_order": "antiferromagnetic"}, "notes_on_the_results": {"notes": ["The cut breaks 14.3 Y–Y (3.33 to 3.65 Å), 9.5 Y–C (2.56 Å), 9.5 Y–Co (3.23 Å), 9.5 Y–Mn (3.21 Å), 9.5 Y–Si (2.98 to 3.06 Å) and 4.8 Co–C (1.80 Å) bonds per nm², for the two new faces together.", "Another cut of this face gives 1.82 J/m², as the mean of its two sides."]}, "run_times": {"this_property": ["The learned potential PET-OMat, first guess at the structure, which DFT may not use (14 atoms): 14 s on 4 vCPUs (Intel Xeon).", "The learned potential PET-OMat, screening and relaxations of candidate slabs, 3 runs (at most 96 atoms): from 30 s (1 face) to 5.6 min (14 faces) on 16 vCPUs (AMD EPYC), summing to 7.9 min.", "r²SCAN relaxation in a fixed cell, 5 runs (spin-polarised, cell with vacuum): from 85 s (14 atoms, 100 k-points, 6 steps) to 7.9 min (42 atoms, 30 k-points, 7 steps) on 16 vCPUs (Intel Xeon), summing to 17 min.", "r²SCAN single point, 8 runs (spin-polarised): from 79 s (14 atoms, 196 k-points, cell with vacuum) to 6.7 min (42 atoms, 56 k-points, cell with vacuum) on 16 vCPUs (Intel Xeon), summing to 26 min.", "Together these used 14 vCPU-hours.", "These runs were for 5 cuts of its faces together."]}}